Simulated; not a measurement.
{"formula": "SrRhIrB2", "space_group": "I-4m2", "property": "relaxed structure and formation energy", "method": {"name": "r²SCAN", "program": "dft", "known_error": "On alloys and other crystals with few anions or none in our tests, it missed measured formation enthalpies by 0.05 eV per atom and volumes by 1.5% on average. Its competing phases and elements may have used any of our builds. Put on one zero, their energies agreed within 0.13 meV per atom in nine of ten, but about one magnetic run in fifty ended in another state."}, "notes": ["A learned potential took the relaxation's first steps, and DFT finished it. No distortion of lower symmetry was looked for, except any that an order of spins or orbitals brings, so the crystal may be unstable against one.", "The values with spin–orbit coupling rest on a further run, with no atom moved. All the others leave it out.", "The hull is built from a list of measured and predicted phases of these elements, in the same method. Most of those were relaxed by a learned potential and then loosely by DFT, which in a few left the potential's cell as it was.", "In our tests the cohesive energies of 22 transition metals missed by 0.4 eV per atom on average, and a compound carries its elements' errors in proportion.", "The states at the Fermi level are averaged over about 0.1 eV.", "Our list of phases has no other structure of this formula, so none was compared."], "structure": {"cell": {"a": 3.905, "c": 10.606}, "sites": [["Sr", "2a", 0, 0, 0], ["Rh", "2c", 0, 0.5, 0.25], ["Ir", "2d", 0, 0.5, 0.75], ["B", "4e", 0, 0, 0.325]], "relaxed_in": "r²SCAN", "before_relaxation": {"source": "a calculated one from the Alexandria database", "space_group": "I-4m2", "cell": {"a": 3.926, "c": 10.65}, "sites": [["Sr", "2a", 0, 0, 0], ["Rh", "2c", 0, 0.5, 0.25], ["Ir", "2d", 0, 0.5, 0.75], ["B", "4e", 0, 0, 0.3263]]}}, "values": {"formation_energy_eV_per_atom": -0.637, "energy_above_hull_meV_per_atom": 51, "cohesive_energy_eV_per_atom": 5.98, "band_gap_eV": 0.0, "states_at_fermi_level_per_eV_per_atom": 0.1, "unenhanced_sommerfeld_coefficient_mJ_per_K2_per_mol_of_atoms": 0.23, "density_g_per_cm3": 8.3, "volume_Å3_per_atom": 16.17, "magnetic_order": "none", "formation_energy_with_spin_orbit_eV_per_atom": -0.628, "band_gap_with_spin_orbit_eV": 0.0, "states_at_fermi_level_with_spin_orbit_per_eV_per_atom": 0.1, "dimensions_of_bonding": 3, "is_polar": false, "nearest_neighbours_Å": {"Ir–B": 2.11, "Rh–B": 2.11, "Sr–Rh": 3.29}, "neighbours": {"Sr": "4 Rh at 3.29 Å, 4 Ir at 3.29 Å, 10 B (8 at 3.33 and 2 at 3.45 Å) and 4 Sr at 3.90 Å", "Rh": "4 B at 2.11 Å, 4 Ir at 2.76 Å and 4 Sr at 3.29 Å", "Ir": "4 B at 2.11 Å, 4 Rh at 2.76 Å and 4 Sr at 3.29 Å", "B": "2 Rh at 2.11 Å, 2 Ir at 2.11 Å and 5 Sr (4 at 3.33 and 1 at 3.45 Å)"}, "shortest_distances_of_other_pairs_Å": {"Rh–Rh": 3.9, "Ir–Ir": 3.9}, "lowest_mixture_of_other_formulas": [{"formula": "SrIr2B2", "space_group": "Fddd", "share_of_atoms": 0.5, "formation_energy_eV_per_atom": -0.728, "structure_is_from": "the Materials Project"}, {"formula": "SrRh2B2", "space_group": "Fddd", "share_of_atoms": 0.5, "formation_energy_eV_per_atom": -0.646, "structure_is_from": "the Materials Project"}], "energy_above_that_mixture_meV_per_atom": 51}, "notes_on_the_results": {"notes": ["The formation energy is relative to fcc Sr (ferromagnetic in r²SCAN, unlike the real metal; the moments lower that metal by about 8 meV per Sr atom), fcc Rh, fcc Ir and α-rhombohedral B.", "No lower state came from starting with parallel spins.", "It has no gap, as the valence and conduction bands overlap, by at least 0.64 eV.", "With spin–orbit coupling it has no gap, as the valence and conduction bands overlap by at least 0.79 eV. Without it there is none, as they overlap by at least 0.64 eV. The two overlaps come from different k-points, so a change in them needn't all be the coupling's."]}, "run_times": {"relaxation_and_ground_state": ["The learned potential PET-MAD, first guess at the structure, which DFT may not use (5 atoms): 9 s on 4 vCPUs (Intel Xeon).", "r²SCAN single point, 5 runs (5 atoms): from 6 s (400 k-points, spin-polarised, light settings) to 16 s (1,125 k-points) on 4 vCPUs (AMD EPYC), summing to 46 s.", "r²SCAN relaxation (5 atoms, 512 k-points, 6 steps): 12 s on 4 vCPUs (AMD EPYC).", "r²SCAN single point with band energies, 3 runs (5 atoms, 576 k-points): from 8 s (bands at 20 k-points) to 10 s (bands at 284 k-points) on 4 vCPUs (AMD EPYC), summing to 26 s.", "r²SCAN single point with band energies (5 atoms, 576 k-points, bands at 760 k-points): 10 s on 16 vCPUs (AMD EPYC).", "r²SCAN single point with density of states (5 atoms, 243 k-points, 1,944-point k-mesh for the density of states): 11 s on 4 vCPUs (AMD EPYC).", "r²SCAN+SOC single point with density of states (5 atoms, 243 k-points, 1,944-point k-mesh for the density of states): 12 s on 16 vCPUs (AMD EPYC).", "r²SCAN+SOC single point with band energies (5 atoms, 243 k-points, bands at 11 k-points): 16 s on 4 vCPUs (AMD EPYC).", "Together these used 14 vCPU-minutes."]}}